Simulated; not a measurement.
{"series": "Core levels of the products of the adsorption of the chlorosilanes on bare β-Si₃N₄(0001)", "what_changes": "the number of Cl", "about": "These values are gathered from the members' own records, and the series may have further members that aren't given here. A pair of members is compared in the methods that have both. The methods disagree on it if two put it in opposite orders, each by more than any stated margin, and it's otherwise too close to tell if one is within that margin. Signs are counted likewise. A percentage is null where the mean size is within the margin. Agreement between methods doesn't show that they're right.", "quantities": [{"quantity": "Si 2p3/2 binding energy from the clean face's vacuum level, in eV", "methods_and_checks": ["Plane-wave PAW DFT in VASP 6.6.1, as the difference of total energies with and without a core hole, corrected on a surface for the hole's periodic images. Each functional takes the same structure, which r²SCAN+rVV10 in our DFT code relaxed, mostly from a learned potential's proposal. Each element's binding energies are tied to one measured line, so the functionals' agreement on their size shows little, and it's their changes between members that test them. The runs have a frozen core, and on our test molecules r²SCAN's 2p shifts of Al, Si, P and S were on average 6 to 7% larger than all-electron PySCF's, by up to 0.6 eV, and some metals' were off by as large a share or more. A small shift whose initial- and final-state parts nearly cancel can be off by a larger one. A member with unlike atoms of an element gives the sort that its note names. Unless the quantity names an element, that atom can be of another element from one member to the next, as the one that binds comes first. Outside metals each face has its own zero, its vacuum level, so a change of binding energy between faces includes that of their potentials, and spectra wouldn't show it as it stands. Members can differ in their site and coverage, and their own records have the known errors."], "members": [{"member": "SiH4", "note": "2p3/2 of Si in SiH3, bonded to 3 H, and to N of the surface; its sort is unchecked against measurements", "r²SCAN": 107.49, "HSE06": 107.61, "PBEsol": 107.36}, {"member": "SiH2Cl2", "note": "2p3/2 of Si in ClH2Si, bonded to 2 H and Cl, and to N of the surface; its sort is unchecked against measurements", "r²SCAN": 107.77, "HSE06": 107.84, "PBEsol": 107.64}, {"member": "SiHCl3", "note": "2p3/2 of Si in Cl2HSi, bonded to H and 2 Cl, and to N of the surface; its sort is unchecked against measurements", "r²SCAN": 108.4, "HSE06": 108.49, "PBEsol": 108.23}, {"member": "SiCl4", "note": "2p3/2 of Si in Cl3Si, bonded to 3 Cl, and to N of the surface; its sort is unchecked against measurements", "r²SCAN": 109.27, "HSE06": 109.37, "PBEsol": 109.04}], "agreement": {"margin": 0.1, "all methods": {"on_each_member's_sign": {"agree": 4, "disagree": 0}, "on_each_pair's_order": {"agree": 6, "disagree": 0}}, "HSE06 against r²SCAN": {"on_each_member's_sign": {"agree": 4, "disagree": 0}, "on_each_pair's_order": {"agree": 6, "disagree": 0}, "mean_difference": 0.095, "mean_absolute_difference_as_percent_of_the_mean_size": 0.1, "mean_absolute_difference_in_changes_between_members_as_percent_of_their_mean_size": 2.7}, "PBEsol against r²SCAN": {"on_each_member's_sign": {"agree": 4, "disagree": 0}, "on_each_pair's_order": {"agree": 6, "disagree": 0}, "mean_difference": -0.165, "mean_absolute_difference_as_percent_of_the_mean_size": 0.2, "mean_absolute_difference_in_changes_between_members_as_percent_of_their_mean_size": 5.7}}}, {"quantity": "shift of the named atom's line from the free molecule's, in eV", "methods_and_checks": ["Plane-wave PAW DFT in VASP 6.6.1, as the difference of total energies with and without a core hole, corrected on a surface for the hole's periodic images. Each functional takes the same structure, which r²SCAN+rVV10 in our DFT code relaxed, mostly from a learned potential's proposal. Each element's binding energies are tied to one measured line, so the functionals' agreement on their size shows little, and it's their changes between members that test them. The runs have a frozen core, and on our test molecules r²SCAN's 2p shifts of Al, Si, P and S were on average 6 to 7% larger than all-electron PySCF's, by up to 0.6 eV, and some metals' were off by as large a share or more. A small shift whose initial- and final-state parts nearly cancel can be off by a larger one. A member with unlike atoms of an element gives the sort that its note names. Unless the quantity names an element, that atom can be of another element from one member to the next, as the one that binds comes first. Outside metals each face has its own zero, its vacuum level, so a change of binding energy between faces includes that of their potentials, and spectra wouldn't show it as it stands. Members can differ in their site and coverage, and their own records have the known errors."], "members": [{"member": "SiH4", "note": "2p3/2 of Si in SiH3, bonded to 3 H, and to N of the surface; counted from free SiH4's Si bonded to 4 H; its sort is unchecked against measurements", "r²SCAN": 0.39, "HSE06": 0.51, "PBEsol": 0.26}, {"member": "SiH2Cl2", "note": "2p3/2 of Si in ClH2Si, bonded to 2 H and Cl, and to N of the surface; counted from free SiH2Cl2's Si bonded to 2 H and 2 Cl; its sort is unchecked against measurements", "r²SCAN": -1.07, "HSE06": -1.05, "PBEsol": -1.09}, {"member": "SiHCl3", "note": "2p3/2 of Si in Cl2HSi, bonded to H and 2 Cl, and to N of the surface; counted from free SiHCl3's Si bonded to H and 3 Cl; its sort is unchecked against measurements", "r²SCAN": -1.14, "HSE06": -1.12, "PBEsol": -1.16}, {"member": "SiCl4", "note": "2p3/2 of Si in Cl3Si, bonded to 3 Cl, and to N of the surface; counted from free SiCl4's Si bonded to 4 Cl; its sort is unchecked against measurements", "r²SCAN": -0.93, "HSE06": -0.91, "PBEsol": -0.95}], "agreement": {"margin": 0.1, "all methods": {"on_each_member's_sign": {"agree": 4, "disagree": 0}, "on_each_pair's_order": {"agree": 5, "disagree": 0, "too_close_to_tell": 1}}, "HSE06 against r²SCAN": {"on_each_member's_sign": {"agree": 4, "disagree": 0}, "on_each_pair's_order": {"agree": 5, "disagree": 0, "too_close_to_tell": 1}, "mean_difference": 0.045, "mean_absolute_difference_as_percent_of_the_mean_size": 5.1, "mean_absolute_difference_in_changes_between_members_as_percent_of_their_mean_size": 6.3}, "PBEsol against r²SCAN": {"on_each_member's_sign": {"agree": 4, "disagree": 0}, "on_each_pair's_order": {"agree": 5, "disagree": 0, "too_close_to_tell": 1}, "mean_difference": -0.0475, "mean_absolute_difference_as_percent_of_the_mean_size": 5.4, "mean_absolute_difference_in_changes_between_members_as_percent_of_their_mean_size": 7.0}}}, {"quantity": "shift from the substrate's own line, of a surface atom that the species has changed, in eV", "methods_and_checks": ["Plane-wave PAW DFT in VASP 6.6.1, as the difference of total energies with and without a core hole, corrected on a surface for the hole's periodic images. Each functional takes the same structure, which r²SCAN+rVV10 in our DFT code relaxed, mostly from a learned potential's proposal. Each element's binding energies are tied to one measured line, so the functionals' agreement on their size shows little, and it's their changes between members that test them. The runs have a frozen core, and on our test molecules r²SCAN's 2p shifts of Al, Si, P and S were on average 6 to 7% larger than all-electron PySCF's, by up to 0.6 eV, and some metals' were off by as large a share or more. A small shift whose initial- and final-state parts nearly cancel can be off by a larger one. A member with unlike atoms of an element gives the sort that its note names. Unless the quantity names an element, that atom can be of another element from one member to the next, as the one that binds comes first. Outside metals each face has its own zero, its vacuum level, so a change of binding energy between faces includes that of their potentials, and spectra wouldn't show it as it stands. Members can differ in their site and coverage, and their own records have the known errors."], "members": [{"member": "SiH4", "note": "1s of surface N bonded to 2 Si, and to Si of the species; its sort is unchecked against measurements", "r²SCAN": 0.97, "HSE06": 0.96, "PBEsol": 0.92}, {"member": "SiH2Cl2", "note": "2p3/2 of surface Si bonded to 3 N, and to Cl of the species; the mean of 1 at 0.51 and 1 at 1.15 in r²SCAN; its sort is unchecked against measurements", "r²SCAN": 0.83, "HSE06": 0.88, "PBEsol": 0.79}, {"member": "SiHCl3", "note": "2p3/2 of surface Si bonded to 3 N, and to Cl of the species; the mean of 1 at 0.51 and 1 at 1.14 in r²SCAN; its sort is unchecked against measurements", "r²SCAN": 0.82, "HSE06": 0.88, "PBEsol": 0.77}, {"member": "SiCl4", "note": "2p3/2 of surface Si bonded to 3 N, and to Cl of the species; the mean of 1 at 0.51 and 1 at 1.20 in r²SCAN; its sort is unchecked against measurements", "r²SCAN": 0.85, "HSE06": 0.91, "PBEsol": 0.8}], "agreement": {"margin": 0.1, "all methods": {"on_each_member's_sign": {"agree": 4, "disagree": 0}, "on_each_pair's_order": {"agree": 0, "disagree": 0, "too_close_to_tell": 6}}, "HSE06 against r²SCAN": {"on_each_member's_sign": {"agree": 4, "disagree": 0}, "on_each_pair's_order": {"agree": 0, "disagree": 0, "too_close_to_tell": 6}, "mean_difference": 0.04, "mean_absolute_difference_as_percent_of_the_mean_size": 5.2, "mean_absolute_difference_in_changes_between_members_as_percent_of_their_mean_size": null}, "PBEsol against r²SCAN": {"on_each_member's_sign": {"agree": 4, "disagree": 0}, "on_each_pair's_order": {"agree": 3, "disagree": 0, "too_close_to_tell": 3}, "mean_difference": -0.0475, "mean_absolute_difference_as_percent_of_the_mean_size": 5.5, "mean_absolute_difference_in_changes_between_members_as_percent_of_their_mean_size": null}}}, {"quantity": "Cl 2p3/2 binding energy from the clean face's vacuum level, in eV", "methods_and_checks": ["Plane-wave PAW DFT in VASP 6.6.1, as the difference of total energies with and without a core hole, corrected on a surface for the hole's periodic images. Each functional takes the same structure, which r²SCAN+rVV10 in our DFT code relaxed, mostly from a learned potential's proposal. Each element's binding energies are tied to one measured line, so the functionals' agreement on their size shows little, and it's their changes between members that test them. The runs have a frozen core, and on our test molecules r²SCAN's 2p shifts of Al, Si, P and S were on average 6 to 7% larger than all-electron PySCF's, by up to 0.6 eV, and some metals' were off by as large a share or more. A small shift whose initial- and final-state parts nearly cancel can be off by a larger one. A member with unlike atoms of an element gives the sort that its note names. Unless the quantity names an element, that atom can be of another element from one member to the next, as the one that binds comes first. Outside metals each face has its own zero, its vacuum level, so a change of binding energy between faces includes that of their potentials, and spectra wouldn't show it as it stands. Members can differ in their site and coverage, and their own records have the known errors."], "members": [{"member": "SiH2Cl2", "note": "2p3/2 of Cl, bonded to Si of the surface; its sort is unchecked against measurements", "r²SCAN": 205.15, "HSE06": 205.12, "PBEsol": 205.17}, {"member": "SiHCl3", "note": "2p3/2 of Cl, bonded to Si of the surface; its sort is unchecked against measurements", "r²SCAN": 205.05, "HSE06": 205.02, "PBEsol": 205.07}, {"member": "SiCl4", "note": "2p3/2 of Cl, bonded to Si of the surface; its sort is unchecked against measurements", "r²SCAN": 204.96, "HSE06": 204.94, "PBEsol": 205.0}], "agreement": {"margin": 0.1, "all methods": {"on_each_member's_sign": {"agree": 3, "disagree": 0}, "on_each_pair's_order": {"agree": 1, "disagree": 0, "too_close_to_tell": 2}}, "HSE06 against r²SCAN": {"on_each_member's_sign": {"agree": 3, "disagree": 0}, "on_each_pair's_order": {"agree": 1, "disagree": 0, "too_close_to_tell": 2}, "mean_difference": -0.0267, "mean_absolute_difference_as_percent_of_the_mean_size": 0.0, "mean_absolute_difference_in_changes_between_members_as_percent_of_their_mean_size": 5.3}, "PBEsol against r²SCAN": {"on_each_member's_sign": {"agree": 3, "disagree": 0}, "on_each_pair's_order": {"agree": 1, "disagree": 0, "too_close_to_tell": 2}, "mean_difference": 0.0267, "mean_absolute_difference_as_percent_of_the_mean_size": 0.0, "mean_absolute_difference_in_changes_between_members_as_percent_of_their_mean_size": 10.5}}}]}